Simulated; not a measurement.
{"formula": "HfS3", "space_group": "P2_1/m", "property": "electronic permittivity and Born charges", "method": {"name": "HSE06 perturbation theory, with the ions held, on the structure from r²SCAN+rVV10", "program": "dft", "known_error": "In our tests of HSE06 on 19 crystals without moments, the electronic permittivity was typically 2% from the measured one, and at worst 35% too low."}, "notes": ["The indices and the reflectance, at normal incidence, hold well below the gap and above the vibrations, and the polarisability is by Clausius and Mossotti's relation. A single permittivity is a mean over directions, and the single index and the reflectance follow from the mean electronic permittivity. The principal indices are listed lowest first, and the birefringence is their spread.", "Tensors have x along a and y in the plane of a and b, and a Born tensor is that of the atom at its site's listed position, with a row for each direction of the field. An element's sites are numbered in the structure's order.", "The structure's stability wasn't tested in HSE06.", "The values leave out spin–orbit coupling.", "The remaining notes are on the crystal's structure and ground state.", "The gap in r²SCAN+rVV10 is typically 20 to 30% too narrow, by our tests."], "caution": "Some of these results are doubtful; see the notes after them.", "values": {"electronic_permittivity": 6.36, "refractive_index": 2.52, "principal_refractive_indices": [2.238, 2.623, 2.682], "birefringence": 0.444, "reflectance_below_the_gap": 0.187, "electronic_polarisability_Å3_per_formula_unit": 12.5, "electronic_permittivity_tensor": [[6.88, 0, 0.02], [0, 7.2, 0], [0.02, 0, 5.01]], "born_charges_e": [{"site": "Hf", "mean": 3.58, "tensor": [[2.94, 0, 0.02], [0, 5.51, 0], [0.03, 0, 2.29]]}, {"site": "S1", "mean": -0.87, "tensor": [[-0.41, 0, -0.07], [0, -1.62, 0], [-0.53, 0, -0.58]]}, {"site": "S2", "mean": -0.81, "tensor": [[-0.26, 0, 0.06], [0, -1.63, 0], [0.51, 0, -0.56]]}, {"site": "S3", "mean": -1.9, "tensor": [[-2.27, 0, -0.01], [0, -2.26, 0], [-0.01, 0, -1.16]]}]}, "structure": {"cell": {"a": 5.104, "b": 3.596, "c": 8.987, "beta": 97.43}, "sites": [["Hf", "2e", 0.2149, 0.25, 0.3453], ["S", "2e", 0.0302, 0.25, 0.8277], ["S", "2e", 0.6233, 0.25, 0.8301], ["S", "2e", 0.7377, 0.25, 0.4466]], "relaxed_in": "r²SCAN+rVV10", "starting_structure": "a calculated one from the Materials Project"}, "ground_state": {"method": "r²SCAN+rVV10", "program": "dft", "energy_above_hull_meV_per_atom": 0, "magnetic_order": "none"}, "notes_on_the_results": {"notes": ["Light that passes straight through the layers has indices of 2.623 and 2.682, which differ by 0.059.", "Where the gap without exact exchange is narrow or closed, as it is here, HSE06's electronic permittivity can be far off."]}, "run_times": {"this_property": ["HSE06 single point (8 atoms, 32 k-points): 27 s on 16 vCPUs (AMD EPYC).", "HSE06 DFPT permittivity and Born charges with their ground state, 2 runs (8 atoms): 3.9 min (32 k-points) and 25 min (120 k-points) on 16 vCPUs (AMD EPYC).", "Together these used 7.7 vCPU-hours."]}}